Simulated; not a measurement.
{"formula": "Y6CoCl10", "space_group": "P-1", "property": "electric field gradients and quadrupole couplings", "method": {"name": "r²SCAN+rVV10", "program": "dft", "known_error": "In our tests on 74 crystals, none a known magnet or with a U, 83 quadrupole couplings lay typically 10% from the measured ones, but small ones can be far off, and in four salts with nearly degenerate d orbitals Fe's Mössbauer splittings were mostly 1.6 to 3 times too large."}, "notes": ["The gradients are for atoms at rest. Vzz is the tensor's principal value of largest size. A coupling is the size of eQVzz/h, for the isotope's tabulated quadrupole moment Q (Stone, IAEA, INDC(NDS)-0833, 2021). A site's number counts its element's sites in the structure's order.", "The gradients are those of the magnetic state, whose order, uneven filling of the orbitals or slight distortion can give a site a gradient or an asymmetry that the structure's symmetry forbids. Where it makes a site's atoms differ, the largest is given. An NQR line leaves out the hyperfine field of that order, which would split it.", "The remaining notes are on the crystal's structure and ground state.", "Without a U, the gap in r²SCAN+rVV10 of a compound with moments on an open d shell can be several times too narrow.", "r²SCAN+rVV10 can choose the wrong magnetic order, or give one to a crystal that really has none."], "caution": "Some of these results are doubtful; see the notes after them.", "structure": {"cell": {"a": 6.975, "b": 8.557, "c": 8.702, "alpha": 109.69, "beta": 97.19, "gamma": 106.88}, "sites": [["Y", "2i", 0.0251, 0.6991, 0.9034], ["Y", "2i", 0.1332, 0.0503, 0.7481], ["Y", "2i", 0.3766, 0.1495, 0.1934], ["Co", "1a", 0, 0, 0], ["Cl", "2i", 0.0912, 0.3735, 0.8285], ["Cl", "2i", 0.1986, 0.7336, 0.6417], ["Cl", "2i", 0.2575, 0.0854, 0.4615], ["Cl", "2i", 0.3663, 0.4727, 0.2814], ["Cl", "2i", 0.4463, 0.8212, 0.0809]], "relaxed_in": "r²SCAN+rVV10", "starting_structure": "a guess, made by putting other elements into another crystal's structure, and relaxing or resizing it with learned potentials"}, "values": {"sites": {"Y1": {"Vzz_1e21_V_per_m2": -3.96, "asymmetry": 0.36}, "Y2": {"Vzz_1e21_V_per_m2": -9.14, "asymmetry": 0.5}, "Y3": {"Vzz_1e21_V_per_m2": -8.84, "asymmetry": 0.43}, "Co": {"Vzz_1e21_V_per_m2": 10.8, "asymmetry": 0.05, "isotope": "59Co", "quadrupole_coupling_size_MHz": 110, "highest_NQR_line_MHz": 23.5}, "Cl1": {"Vzz_1e21_V_per_m2": -4.91, "asymmetry": 0.82, "Vzz_axis": "at 87° to its shortest bond (to Y)", "isotope": "35Cl", "quadrupole_coupling_size_MHz": 9.71, "highest_NQR_line_MHz": 5.38}, "Cl2": {"Vzz_1e21_V_per_m2": -1.54, "asymmetry": 0.94, "Vzz_axis": "at 46° to its shortest bond (to Y)", "isotope": "35Cl", "quadrupole_coupling_size_MHz": 3.05, "highest_NQR_line_MHz": 1.73}, "Cl3": {"Vzz_1e21_V_per_m2": -4.88, "asymmetry": 0.84, "Vzz_axis": "at 87° to its shortest bond (to Y)", "isotope": "35Cl", "quadrupole_coupling_size_MHz": 9.64, "highest_NQR_line_MHz": 5.35}, "Cl4": {"Vzz_1e21_V_per_m2": -2.44, "asymmetry": 0.3, "Vzz_axis": "at 88° to its shortest bond (to Y)", "isotope": "35Cl", "quadrupole_coupling_size_MHz": 4.82, "highest_NQR_line_MHz": 2.44}, "Cl5": {"Vzz_1e21_V_per_m2": 2.39, "asymmetry": 0.89, "Vzz_axis": "towards a neighbouring Y", "isotope": "35Cl", "quadrupole_coupling_size_MHz": 4.71, "highest_NQR_line_MHz": 2.65}}}, "ground_state": {"method": "r²SCAN+rVV10", "program": "dft", "energy_above_hull_meV_per_atom": 0, "magnetic_order": "antiferromagnetic"}, "notes_on_the_results": {"notes": ["By Löwdin's projections, Cl1's p orbital along the axis of Vzz holds 1.89 electrons, and the two across it 1.80 each on average; Cl3's p orbital along the axis of Vzz holds 1.88 electrons, and the two across it 1.80 each on average; Cl4's p orbital along the axis of Vzz holds 1.86 electrons, and the two across it 1.80 each on average. These counts move charge from anions to cations, so they compare only between sites with like neighbours, and to about 0.03 electron. In our tests an imbalance of under 0.2 electron followed the gradient poorly.", "Where the asymmetry is near 1, Vzz's sign and axis say little."]}, "run_times": {"this_property": ["r²SCAN+rVV10 single point with electric field gradients (34 atoms, 60 k-points, spin-polarised): 4.0 min on 16 vCPUs (Intel Xeon).", "r²SCAN+rVV10 single point (34 atoms, 60 k-points, spin-polarised): 2.8 min on 16 vCPUs (Intel Xeon).", "Together these used 1.8 vCPU-hours."]}}